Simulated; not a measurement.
{"formula": "CaCO3", "space_group": "R-3c", "property": "surface energy and band edges", "of": {"face": "(1 0 -1 4)", "termination": "O, with CaCO at 0.78 Å beneath it as cut"}, "method": {"name": "r²SCAN on a slab, with HSE06 for the band edges that are marked so", "program": "dft", "known_error": "In our tests on ten faces, ionisation energies were on average 0.4 eV off in HSE06 and 0.8 in r²SCAN, and up to 1.1 and 1.7 too low (MgO), and seven faces' affinities 0.3 and 0.4 eV off on average, and up to 0.9 and 1.2; the surface energy is untested."}, "notes": ["The band edges are the crystal's own, and leave out the face's states in the gap.", "The cut breaks 9.9 Ca–O (2.36 Å) bonds per nm², for the two new faces together.", "The slab is bare and stoichiometric. A learned potential (PET-OMat) chose its cut and starting positions, from which r²SCAN relaxed it, with its middle held. A reconstruction may have been missed.", "The remaining notes are on the crystal's structure and ground state.", "The gap in r²SCAN is typically 20 to 30% too narrow, by our tests."], "caution": "Some of these results are doubtful; see the notes after them.", "structure": {"cell": {"a": 5.003, "c": 16.966}, "sites": [["Ca", "6b", 0, 0, 0], ["C", "6a", 0, 0, 0.25], ["O", "18e", 0.2571, 0, 0.25]], "relaxed_in": "r²SCAN", "starting_structure": "a calculated one from the Materials Project", "slab": {"atoms": 60, "thickness_A": 18.2, "surface_cell": {"a": 5.0, "b": 8.08, "gamma": 90.0}}}, "values": {"surface_energy_J_per_m2": 0.53, "ionisation_energy_eV": 6.55, "electron_affinity_eV": 0.75, "ionisation_energy_hse06_eV": 7.48, "electron_affinity_hse06_eV": 0.35, "gap_at_face_eV": 5.33, "filled_surface_states_above_valence_top_eV": 0.36, "empty_surface_states_below_conduction_bottom_eV": 0.11, "tensile_surface_stress_averaged_over_directions_N_per_m": 0.9, "outer_atoms_move_out_from_slab_middle_A": {"O": -0.08}}, "measured": ["Measured: surface energy 0.23 J/m² (calcite, single crystal, (10-14) face, cleavage)."], "ground_state": {"method": "r²SCAN", "program": "dft", "energy_above_hull_meV_per_atom": 0, "magnetic_order": "none"}, "notes_on_the_results": {"notes": ["The lowest of the face's empty states lies only 0.87 eV under the vacuum level, and so may reach well outside the face.", "The remaining notes are on the crystal's structure and ground state.", "The crystal's relaxation began in space group P2_1/c with 20 atoms in the primitive cell, and ended within 0.03 Å of the higher symmetry of space group R-3c."]}, "run_times": {"this_property": ["The learned potential PET-OMat, first guess at the structure, which DFT may not use (10 atoms): 8 s on 4 vCPUs (Intel Xeon).", "The learned potential PET-OMat, screening and relaxations of candidate slabs, 3 runs (at most 128 atoms): from 91 s (1 face) to 11 min (13 faces) on 16 vCPUs (AMD EPYC), summing to 15 min.", "r²SCAN relaxation in a fixed cell, 6 runs (8 k-points, cell with vacuum): from 20 s (60 atoms, 10 steps) to 89 s (100 atoms, 8 steps) on 16 vCPUs, summing to 4.8 min.", "r²SCAN single point, 8 runs (cell with vacuum): from 9 s (60 atoms, 6 k-points) to 36 s (100 atoms, 8 k-points) on 16 vCPUs, summing to 2.8 min.", "r²SCAN single point, 4 runs: from 9 s (20 atoms, 60 k-points) to 29 s (40 atoms, 6 k-points, cell with vacuum) on 4 vCPUs, summing to 66 s.", "r²SCAN single point with band energies, 3 runs (cell with vacuum): from 65 s (60 atoms, 12 k-points, bands at 22 k-points) to 2.4 min (80 atoms, 12 k-points, bands at 29 k-points) on 16 vCPUs (Intel Xeon), summing to 5.6 min.", "r²SCAN single point with band energies, 2 runs (10 atoms, bands at 1 k-point): 3 s (50 k-points) and 3 s (4×4×4 k-mesh) on 4 vCPUs (AMD EPYC).", "HSE06 single point with band energies (10 atoms, 50 k-points, bands at 4 k-points): 14 s on 16 vCPUs (Intel Xeon).", "HSE06 single point, 3 runs (6 k-points, cell with vacuum): from 64 s to 80 s (both of those: 60 atoms) on 16 vCPUs, summing to 3.6 min.", "Together these used 8.5 vCPU-hours.", "These runs were for 3 cuts of its faces together."]}}